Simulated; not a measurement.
{"formula": "C12H12N2O5", "space_group": "P-1", "property": "Bader charges", "method": {"name": "r²SCAN+rVV10, with Bader's analysis of the density", "program": "our DFT code", "known_error": "In our tests on over 100 crystals, our DFT code's and VASP's mean charges of an element differed by 0.01 e in the median, and by about 0.3 e at most, in perchlorates, where our DFT code's match a calculation with all the electrons."}, "notes": ["Sites are numbered by element in the order of the structure's list, and are given only where an element's atoms differ by 0.05 e or more.", "A Bader charge is not an oxidation state: in a salt it's usually smaller, and in an alloy it also counts how the atoms share the space.", "Our own script averages the atoms' charges, and gives any maximum of the density on a bond between two like atoms of a non-metal or metalloid to those atoms.", "The remaining notes are on the crystal's structure and ground state.", "In a crystal of molecules, the gap in r²SCAN+rVV10 was typically 35 to 45% narrower than by G₀W₀ in our tests."], "values": {"mean_charges_e": {"C": 0.38, "H": 0.08, "O": -0.92, "N": -0.48}, "charges_of_unlike_sites_e": {"C1": 1.52, "C2": 0.47, "C3": 0.0, "C4": 0.0, "C5": 0.32, "C6": 0.25, "C7": 0.54, "C8": 0.02, "C9": 0.01, "C10": -0.01, "C11": 1.46, "C12": -0.01, "H1": 0.05, "H2": 0.1, "H3": 0.06, "H4": 0.07, "H5": 0.15, "H6": 0.09, "H7": 0.03, "H8": 0.09, "H9": 0.08, "H10": 0.03, "H11": 0.14, "H12": 0.1, "O1": -0.51, "O2": -1.15, "O3": -1.21, "O4": -0.51, "O5": -1.23, "N1": 0.32, "N2": -1.28}, "mean_basin_volumes_Å3": {"C": 8.6, "H": 5.8, "O": 15.9, "N": 9.0}}, "structure": {"cell": {"a": 5.156, "b": 8.616, "c": 12.755, "alpha": 79.66, "beta": 80.38, "gamma": 85.48}, "sites": [["C", "2i", 0.034, 0.1355, 0.2806], ["C", "2i", 0.035, 0.792, 0.6184], ["C", "2i", 0.0671, 0.6846, 0.4241], ["C", "2i", 0.0734, 0.6335, 0.3269], ["C", "2i", 0.0755, 0.8889, 0.8959], ["C", "2i", 0.1229, 0.3105, 0.7351], ["C", "2i", 0.1332, 0.207, 0.5423], ["C", "2i", 0.3244, 0.8418, 0.947], ["C", "2i", 0.3223, 0.2024, 0.703], ["C", "2i", 0.3269, 0.1503, 0.6068], ["C", "2i", 0.3442, 0.7117, 0.7949], ["C", "2i", 0.4309, 0.6919, 0.9034], ["H", "2i", 0.036, 0.0161, 0.8771], ["H", "2i", 0.0334, 0.6634, 0.6403], ["H", "2i", 0.0989, 0.1641, 0.0539], ["H", "2i", 0.2197, 0.6413, 0.4722], ["H", "2i", 0.2298, 0.5521, 0.2986], ["H", "2i", 0.2341, 0.8212, 0.5784], ["H", "2i", 0.2841, 0.8235, 0.0347], ["H", "2i", 0.335, 0.5877, 0.9522], ["H", "2i", 0.3578, 0.3325, 0.1024], ["H", "2i", 0.4655, 0.9342, 0.9194], ["H", "2i", 0.472, 0.1597, 0.7525], ["H", "2i", 0.4801, 0.0649, 0.5818], ["O", "2i", 0.046, 0.5319, 0.1394], ["O", "2i", 0.1545, 0.1491, 0.4497], ["O", "2i", 0.2261, 0.0463, 0.2649], ["O", "2i", 0.2906, 0.3095, 0.8914], ["O", "2i", 0.4302, 0.6426, 0.7203], ["N", "2i", 0.1222, 0.3661, 0.8353], ["N", "2i", 0.1321, 0.824, 0.7951]], "relaxed_in": "r²SCAN+rVV10", "starting_structure": "a measured one from the Crystallography Open Database"}, "ground_state": {"method": "r²SCAN+rVV10", "program": "our DFT code", "energy_above_hull_meV_per_atom": 316, "magnetic_order": "none"}, "notes_on_the_results": {"notes": ["The remaining notes are on the crystal's structure and ground state.", "Its volume ends 6% smaller than in the measured structure from which it began. The calculation leaves out thermal and zero-point expansion."]}, "run_times": {"this_property": ["Our DFT code, r²SCAN+rVV10 single point with Bader charges (62 atoms, 84 k-points): 39 s on 16 vCPUs (AMD EPYC)."]}}